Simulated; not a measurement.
{"formula": "Sr3Au4Sn7", "space_group": "C2/m", "property": "plasma frequency and Fermi velocity", "method": {"name": "r²SCAN", "program": "The DFT code and BoltzTraP2 26.3.1", "known_error": "In our tests on 28 metals, its plasma frequencies missed the measured ones by 13% in the median and were mostly too high, most of all in the magnets Fe and FeSn, at 1.7 and 2.6 times the measured."}, "notes": ["BoltzTraP2 interpolated the bands from 3333 irreducible k-points. The sums over the Fermi surface are at 300 K, without spin–orbit coupling. The plasma frequency is Drude's, unscreened. All electrons are taken to have one mean free path λ, which isn't calculated. Correlations that make electrons heavier are left out.", "The remaining notes are on the crystal's structure and ground state.", "r²SCAN puts grey tin, the reference for Sn, about 0.1 eV per atom too far below white tin, the metal (against the real difference in Mehl et al., arXiv:2010.07168). So a metal's formation energy can be about 0.1 eV too high for each Sn atom, as our fit to measured intermetallics also finds, with a wide scatter. That changes its energy above the hull only where elemental Sn is a competing phase."], "values": {"plasma_frequency_eV": 3.93, "rms_fermi_velocity_1e5_m_per_s": 6.56, "resistivity_times_mean_free_path_1e-16_ohm_m2": 22.4, "lowest_plasma_frequency_eV": 3.44, "highest_plasma_frequency_eV": 4.22, "resistivity_times_mean_free_path_along_best_axis_1e-16_ohm_m2": 19.9, "resistivity_times_mean_free_path_along_worst_axis_1e-16_ohm_m2": 27.7}, "structure": {"cell": {"a": 17.75, "b": 4.609, "c": 10.755, "beta": 125.09}, "sites": [["Sr", "2a", 0, 0, 0], ["Sr", "4i", 0.3177, 0, 0.3142], ["Au", "4i", 0.1311, 0, 0.8618], ["Au", "4i", 0.348, 0, 0.7326], ["Sn", "2c", 0, 0, 0.5], ["Sn", "4i", 0.1685, 0, 0.4356], ["Sn", "4i", 0.3181, 0, 0.9556], ["Sn", "4i", 0.503, 0, 0.7264]], "relaxed_in": "r²SCAN", "starting_structure": "a calculated one from the Alexandria database"}, "ground_state": {"method": "r²SCAN", "program": "dft", "energy_above_hull_meV_per_atom": 27, "magnetic_order": "none"}, "notes_on_the_results": {"notes": ["The plasma frequency is 4.22 eV at 15° from a, 4.07 along b and 3.44 at 15° from the normal to the ab plane, with a root mean square of 3.93. On their own k-mesh, these sums have 0.35 states per eV and atom at the Fermi level.", "The resistivity times λ is 19.9 × 10⁻¹⁶ Ω m² along b, 21.0 at 9° from a and 27.7 at 9° from the normal to the ab plane, with a harmonic mean of 22.4."]}, "run_times": {"this_property": ["r²SCAN single point with band energies, 12 runs (14 atoms, 135 k-points): from 21 s (bands at 69 k-points) to 79 s (bands at 1,111 k-points) on 16 vCPUs (AMD EPYC), summing to 11 min.", "BoltzTraP2, band interpolation and Boltzmann transport, 4 runs (14 atoms): from 5 s (6 bands, 69 irreducible k-points) to 13 s (7 bands, 1,231 irreducible k-points) on 4 vCPUs (Intel Xeon), summing to 32 s.", "BoltzTraP2, band interpolation and Boltzmann transport (14 atoms, 7 bands, 3,333 irreducible k-points): 27 s on 32 vCPUs (AMD EPYC).", "Together these used 3.1 vCPU-hours."]}}